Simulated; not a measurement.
{"formula": "Ti3CS", "space_group": "Cmcm", "property": "relaxed structure and formation energy", "method": {"name": "r²SCAN", "program": "dft", "known_error": "On compounds other than oxides and halides in our tests, it missed measured formation enthalpies by 0.06 eV per atom and volumes by 1.6% on average. Its competing phases and elements may have used one too. Put on one zero, their energies agreed within 0.13 meV per atom in nine of ten, but about one magnetic run in fifty ended in another state."}, "notes": ["A learned potential took the relaxation's first steps, and DFT finished it. No distortion of lower symmetry was looked for, except any that an order of spins or orbitals brings, so the crystal may be unstable against one.", "The hull is built from a list of measured and predicted phases of these elements, in the same method. Most of those were relaxed by a learned potential and then loosely by DFT, which in a few left the potential's cell as it was.", "In our tests the cohesive energies of 22 transition metals missed by 0.4 eV per atom on average, and a compound carries its elements' errors in proportion.", "The states at the Fermi level are averaged over about 0.1 eV.", "A label such as Ti1 counts that element's sites, in the structure's order.", "Our list of phases has no other structure of this formula, so none was compared."], "structure": {"cell": {"a": 3.179, "b": 10.311, "c": 7.875}, "sites": [["Ti", "4c", 0, 0.0644, 0.25], ["Ti", "8f", 0, 0.3681, 0.06], ["C", "4a", 0, 0, 0], ["S", "4c", 0, 0.7414, 0.25]], "relaxed_in": "r²SCAN", "before_relaxation": {"source": "a calculated one from the Alexandria database", "space_group": "Cmcm", "cell": {"a": 3.192, "b": 10.299, "c": 7.912}, "sites": [["Ti", "4c", 0, 0.0648, 0.25], ["Ti", "8f", 0, 0.368, 0.0591], ["C", "4a", 0, 0, 0], ["S", "4c", 0, 0.7429, 0.25]]}}, "values": {"formation_energy_eV_per_atom": -1.171, "energy_above_hull_meV_per_atom": 0, "cohesive_energy_eV_per_atom": 6.09, "band_gap_eV": 0.0, "states_at_fermi_level_per_eV_per_atom": 0.43, "unenhanced_sommerfeld_coefficient_mJ_per_K2_per_mol_of_atoms": 1.02, "density_g_per_cm3": 4.83, "volume_Å3_per_atom": 12.91, "magnetic_order": "none", "dimensions_of_bonding": 3, "is_polar": false, "nearest_neighbours_Å": {"Ti–C": 2.08, "Ti–S": 2.42}, "neighbours": {"Ti1": "2 C at 2.08 Å (143° apart), 2 S at 2.42 Å and 12 Ti at 2.98 to 3.47 Å", "Ti2": "2 C at 2.14 Å (96° apart), 3 S (2 at 2.54 and 1 at 2.69 Å) and 11 Ti at 2.88 to 3.47 Å", "C": "6 Ti (2 at 2.08 and 4 at 2.14 Å)", "S": "8 Ti (2 at 2.42, 4 at 2.54 and 2 at 2.69 Å)"}, "lowest_mixture_of_other_formulas": [{"formula": "Ti2S", "space_group": "Pnnm", "share_of_atoms": 0.4, "formation_energy_eV_per_atom": -1.209, "structure_is_from": "the Materials Project"}, {"formula": "Ti3C2", "space_group": "Fddd", "share_of_atoms": 0.333, "formation_energy_eV_per_atom": -0.903, "structure_is_from": "Alexandria"}, {"formula": "Ti2CS", "space_group": "P6_3/mmc", "share_of_atoms": 0.267, "formation_energy_eV_per_atom": -1.427, "structure_is_from": "the Materials Project"}], "energy_above_that_mixture_meV_per_atom": -5}, "notes_on_the_results": {"notes": ["Through its 2 C and 2 S, Ti1 shares edges with 6 Ti, and corners with 12 Ti (Ti–C/S–Ti 82 to 180°). Through its 2 C and 3 S, Ti2 shares edges with 9 Ti, and corners with 13 Ti (Ti–C/S–Ti 90 to 180°).", "The formation energy is relative to ω-Ti (lower in r²SCAN than its usual form), graphite and orthorhombic S₈.", "The relaxed crystal is itself among the listed phases, one from Alexandria.", "No lower state came from starting with parallel spins."]}, "run_times": {"relaxation_and_ground_state": ["The learned potential PET-MAD, first guess at the structure, which DFT may not use (10 atoms): 16 s on 4 vCPUs (AMD EPYC).", "r²SCAN single point, 5 runs (10 atoms): from 14 s (80 k-points, spin-polarised) to 17 s (800 k-points) on 4 vCPUs (AMD EPYC), summing to 76 s.", "r²SCAN relaxation (10 atoms, 288 k-points, 5 steps): 8 s on 16 vCPUs (AMD EPYC).", "r²SCAN single point with band energies (10 atoms, 384 k-points, bands at 318 k-points): 12 s on 16 vCPUs (AMD EPYC).", "Together these used 11 vCPU-minutes."]}}